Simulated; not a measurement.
{"formula": "Ir2AuIn4", "space_group": "R-3m", "property": "optical response and colour of a metal", "method": {"name": "r²SCAN", "program": "dft", "known_error": "In our tests on 21 metals, its reflectance near 633 nm missed the measured one by 4 percentage points in the median, but by 19 to 28 in copper, TiN and AuAl₂, and in an earlier test by 38 in VN."}, "notes": ["The spectrum is that of independent particles, without local fields or spin–orbit coupling. The free electrons' damping isn't calculated, but taken as 0.1 eV. The transitions between bands are smeared by 0.1 eV, and their lifetimes, which would smooth peaks and dips, are left out.", "A reflectance is a flat surface's at normal incidence, and the colour is that of its mirror reflection in daylight. They and ε are means over polarisations. The film is free-standing and has that mean ε, and the sunlight is AM1.5G. The sphere is far smaller than the wavelength, and a value for a range is a mean over photon energy.", "The lowest plasmon is taken as the first energy at which ε₁ rises through zero with an ε₂ under 2, or under 5 if that zero is sharp. The strongest peak of energy loss can lie far higher. Over 8 eV ε₁ often grazes zero, so the plasmon can be many eV wide, and another zero could have counted. Its energy hasn't been tested against measurement."], "structure": {"cell": {"a": 4.283, "c": 28.35}, "sites": [["Ir", "6c", 0, 0, 0.0969], ["Au", "3a", 0, 0, 0], ["In", "6c", 0, 0, 0.1963], ["In", "6c", 0, 0, 0.39]], "relaxed_in": "r²SCAN", "starting_structure": "a calculated one from the Alexandria database"}, "values": {"unscreened_plasma_energy_of_free_electrons_eV": 4.82, "least_unscreened_plasma_energy_over_polarisations_eV": 4.31, "polarisation_of_plasmon_and_onset": "across c", "lowest_plasmon_eV": 12.57, "interband_onset_eV": null, "reflectance_percent": {"450 nm": 56, "550 nm": 54, "633 nm": 57, "650 nm": 58}, "permittivity_at_633_nm": {"ε1": -4.4, "ε2": 18}, "interband_ε2": {"0.5 eV": 71, "0.75 eV": 45, "1 eV": 34, "1.25 eV": 27, "1.5 eV": 21, "2 eV": 17, "3 eV": 12, "5 eV": 5.3}, "plasmonic_quality_−ε1/ε2_at_633_nm": 0.25, "colour_CIELAB": {"L*": 79, "a*": 0, "b*": -1, "C*": 1}, "sunlight_absorbed_by_an_opaque_piece_percent": 38, "daylight_through_a_10_nm_film_percent": 25, "width_of_hyperbolic_range_eV": 0.0, "absorption_of_a_small_sphere_in_water_um2_per_um3": {"400 to 700 nm": 17, "700 to 1350 nm": 5.6}, "mean_interband_ε2_from_800_to_2500_nm": 37}, "ground_state": {"method": "r²SCAN", "program": "dft", "energy_above_hull_meV_per_atom": 61, "magnetic_order": "none"}, "notes_on_the_results": {"notes": ["The free electrons' plasma energy is 4.82 eV (5.0 across c and 4.3 along c). The plasmon is given for light polarised across c, where the crystal conducts best. With the transitions between bands, the lowest plasmon lies at 12.57 eV, where that polarisation's ε₁ rises through zero and ε₂, with the free electrons' part, is 1.3.", "For light polarised across c, the ε₂ of the transitions between bands is already over 1 at 0.3 eV, the lowest energy that is looked at, so no onset is given. A clear window, in which it stays under 1 just above the plasmon, is looked for only where the plasmon lies under 5 eV.", "At 633 nm, by axis, ε is −6.4 + 19i across c and −0.49 + 15i along c. Depending on the polarisation, it reflects 60% across c and 50% along c, a contrast of 10 points.", "The absorption of a small sphere of it in water has no strong, clear peak between 0.5 and 5 eV, but rises to 85 μm² per μm³ by 5 eV. The sphere's plasmon needs ε₁ near −3.5 and a small ε₂.", "From 2.02 eV to 2.44 eV, ε₁ is negative for one polarisation and positive for another, and that is the widest of several such stretches. But to count as hyperbolic it has to be larger in size than ε₂ in both, and no such range is 0.05 eV wide. Within that stretch it comes nearest at 2.24 eV, where ε is −4.9 + 18i across c and 2.8 + 16i along c."]}, "run_times": {"this_property": ["r²SCAN single point with independent-particle optics (7 atoms, 400 k-points, 109 bands, k·p interpolation between the k-points): 67 s on 4 vCPUs (AMD EPYC)."]}}